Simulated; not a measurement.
{"formula": "HfZn2", "space_group": "Fd-3m", "property": "relaxed structure and ground state", "method": {"name": "r²SCAN+D3", "program": "dft", "in_general": "The crystal is relaxed with density functional theory in a plane-wave PAW code, using r²SCAN+D3, with spin. That is r²SCAN, a meta-GGA functional, with the D3(BJ) correction for dispersion forces. DFT starts from a learned potential's guess (PET-MAD or PET-OMat) where that lies near the starting structure, and from the starting structure too where the guess goes far. A few collinear magnetic orders are tried wherever a moment survives, and the relaxation keeps the starting symmetry unless such an order lowers it. All this is at 0 K, for perfectly ordered crystals, without zero-point energy, spin–orbit coupling or a Hubbard U. D3 adds an attraction between pairs of atoms, whose strength goes by their elements and their numbers of neighbours. It is used with Becke–Johnson damping and without its three-body term. D4 has one, but its pair terms differ too, since they depend on charges and have other fitted numbers. In the binding between layers, chains or molecules, that difference outweighed the triples in about half of 38 crystals that we compared. For some elements the pairs' strength can change abruptly with the number of neighbours, which put steps of up to 75 meV per atom in the energies of their measured crystals as we scaled the cells. Such steps turned up with Cr, Mn, Fe, Co, Ni, Ge, Mo, Tc, Ru, Pd, In, Sn, W, Re, Tl and Pb, though seldom with some of them."}, "values": {"volume_Å3_per_atom": 15.83, "density_g_per_cm3": 10.81, "formation_energy_eV_per_atom": -0.298, "band_gap_eV": 0.0, "magnetic_order": "ferromagnetic", "net_spin_moment_μB_per_formula_unit": 1.03, "largest_atomic_spin_moment_μB": 0.6}, "structure": {"origin_choice": 2, "cell": {"a": 7.243}, "sites": [["Hf", "8a", 0.125, 0.125, 0.125], ["Zn", "16d", 0.5, 0.5, 0.5]], "relaxed_in": "r²SCAN+D3", "starting_structure": "a measured one from the Crystallography Open Database", "before_relaxation": {"space_group": "Fd-3m", "origin_choice": 2, "cell": {"a": 7.32}, "sites": [["Hf", "8a", 0.125, 0.125, 0.125], ["Zn", "16d", 0.5, 0.5, 0.5]]}}, "measured": ["Measured at an unlisted temperature: a = 7.320 Å (Zeitschrift für Naturforschung B 36, 1547, 1981; COD 7221109). The relaxed volume is 3.1% smaller."], "notes_on_the_results": {"notes": ["Relaxed HfZn₂: space group Fd-3m, 6 atoms in the primitive cell, 15.83 Å³ per atom, 10.81 g/cm³", "Neighbours: Hf has 12 Zn at 3.00 Å and 4 Hf at 3.14 Å. Zn has 6 Zn at 2.56 Å and 6 Hf at 3.00 Å [icosahedron].", "Formation energy: −0.298 eV per atom, from hcp Hf (space group P6_3/mmc) and hcp Zn (space group P6_3/mmc).", "Magnetism: ferromagnetic, with a net moment of 1.03 μB per formula unit (μ₀M = 0.252 T). The moments within atomic spheres, whose radii are about 0.4 of each atom's shortest bond and so grow with it, are Hf 0.60 μB.", "This is the lowest state found from seven collinear starts. On the structure relaxed from parallel spins, rougher runs with fewer k-points give the states these energies in meV per Hf, by the share of Hf–Hf pairs that are opposed: parallel, 0; 1/4 at 3.14 Å and 7/12 at 6.01 Å (0.4 μB on Hf), +36; 1/4 at 3.14 Å and 3/4 at 6.01 Å (0.4 μB on Hf), +43; half at 3.14 Å and half at 6.01 Å (0.3 μB on Hf), +62. With each relaxed and with the full k-points, the best other state of short period lies 39 meV per Hf higher. An order that turns over less often, as with two layers up and two down, or unevenly, as with one spin in four, lies closer to parallel spins, at +35 meV per Hf with the full k-points, but isn't counted as the best other state. The list leaves out further states, from +75 up.", "Band gap (r²SCAN+D3): none, so it is a metal. The density of states at the Fermi level, averaged over about 0.1 eV, is 0.44 per eV per atom. Its spin polarisation is 5%, in favour of the minority spin."]}, "run_times": {"this_calculation": ["r²SCAN+D3 single point, 10 runs: from 4 s (6 atoms, 7×7×7 k-mesh, light settings) to 94 s (12 atoms, 216 k-points, spin-polarised, light settings) on 4 vCPUs (Intel Xeon), summing to 5.5 min.", "r²SCAN+D3 single point, 3 runs (spin-polarised): from 11 s (12 atoms, 500 k-points) to 46 s (24 atoms, 240 k-points) on 16 vCPUs (AMD EPYC), summing to 91 s.", "r²SCAN+D3 relaxation (6 atoms, 432 k-points, spin-polarised, 4 steps): 40 s on 4 vCPUs (Intel Xeon).", "r²SCAN+D3 relaxation, 2 runs (spin-polarised, 6 steps): 53 s (12 atoms, 242 k-points) and 3.7 min (24 atoms, 108 k-points) on 16 vCPUs (AMD EPYC).", "r²SCAN+D3 single point with band energies (6 atoms, 1,024 k-points, bands at 96 k-points, spin-polarised): 21 s on 4 vCPUs (AMD EPYC).", "s-dftd3, D3 dispersion energies at several volumes (6 atoms): 1 s on 4 vCPUs (Intel Xeon).", "Together these used 2.1 vCPU-hours."]}}